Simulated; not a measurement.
{"formula": "YPt2B", "space_group": "P6_222", "property": "barrier to an atom's migration", "of": {"atom": "Pt", "mechanism": "interstitial", "path": "the easiest that leads in all three directions"}, "method": {"name": "r²SCAN in a supercell, on paths from nudged elastic bands in the learned potential PET-OMat", "program": "The DFT code, with UPET 0.3.1 and ASE 3.30 for the paths", "known_error": ""}, "notes": ["The barrier is the least energy, above the lowest form of one isolated interstitial, at which the hops that were found join into one network in three directions. The energy to make the interstitial, its binding to other defects, and zero-point motion are left out.", "The potential's own figures and the hops' lengths come from structures that the learned potential PET-OMat relaxed and DFT didn't. The potential was trained on PBE.", "The limiting hop is that of DFT's path, and needn't be the one that sets the potential's own barrier.", "Within one search, any second potential only recalculates the energies, with no atom moved, and its figures aren't given here.", "The search follows a limited number of forms and hops, and can miss a lower path.", "Fixed settings of the search for hops, unless a run says otherwise: BFGS relaxes the defect's forms to 0.015 eV/Å or for 150 steps, whichever comes first. Each hop is first relaxed halfway along, in up to 5 of the roomiest ways past the atoms in between. Only hops that may bear on a barrier, and a few more, get a band, by one of those ways. Another way gets one only if its middle lies below that band's top, so a lower way can be missed. A band starts with 5 to 9 images between its ends, and has springs of 1 eV/Å² and the improved tangent. FIRE moves it to 0.3 eV/Å or for 25 steps, and then, with its top image climbing and looser limits for the others, to 0.04 eV/Å or for 80 steps. A band that passes a resting place is split there. A top image that hasn't settled is then moved on its own, by BFGS. A hop is given up if its ends relax to other places, if over 0.12 eV/Å is left on its top image, or if an atom jumps over 2.2 Å between images. In a larger cell BFGS relaxes each form and saddle to 0.01 eV/Å or for 110 steps, with a saddle kept from moving along its unstable mode, or along its band if none is found. It counts as lost there if its fastest atom's distance to one of its 4 nearest neighbours changes by over 0.3 Å. Any band still running 120 minutes into the search is stopped, and so is any relaxation at 180 minutes.", "Fixed settings of the denser bands in PET-OMat: up to 12 hops that still have no saddle, and may decide the easiest path or the barrier that was asked for, get such bands from two starts, and keep the lower. Those have 7 to 35 images between their ends, whatever number the run has set, and springs of 5 eV/Å². FIRE moves them whole for up to 250 steps, and only then do their top images climb, by BFGS. They are given up 220 minutes into the search, and in this potential the search's other two limits on time are 180 minutes longer than usual.", "Fixed settings of DFT's correction of a hop: it takes up to 10 quasi-Newton steps, which start from the potential's force constants and move no atom over 0.2 Å. They end once the next is predicted to change the energy by under 0.02 eV, or 0.06 after the last that is allowed, and that change is added. A saddle whose first forces reach 0.15 eV/Å (rms) is also tested by a step off it, if any step is left.", "The values leave out spin–orbit coupling."], "caution": "Some of these results are doubtful; see the notes after them.", "values": {"barrier_in_all_three_directions_eV": 0.37, "hops_calculated_in_DFT": [{"between": "form B and form B", "atoms_move_by_Å": [1.08, 1.08, 0.82], "saddle_above_the_lowest_form_eV": 0.19}, {"between": "form B and form B", "atoms_move_by_Å": [1.08, 1.08, 0.84], "saddle_above_the_lowest_form_eV": 0.21}, {"between": "form A and form B", "atoms_move_by_Å": [1.45, 1.1], "saddle_above_the_lowest_form_eV": 0.37}], "energy_above_the_lowest_form_eV": {"form A": 0.0, "form B": 0.17}, "neighbours_of_the_atom_that_moves_farthest": {"at_the_limiting_saddle": "1 B at 2.14 Å and 4 Pt at 2.50 to 2.73 Å", "nearest_other_atom_there": "Y at 2.79 Å", "nearest_B_there_had_they_not_moved": "2.15 Å", "nearest_B_when_it_is_on_its_lattice_site": "2 at 2.08 Å"}, "by_the_learned_potential_alone": {"barrier_in_all_three_directions_without_size_correction_eV": 0.5, "energies_along_the_limiting_hop_without_size_correction_eV": [0.0, 0.04, 0.13, 0.23, 0.32, 0.32, 0.29], "limiting_hop_bows_by_Å": 0.0}}, "structure": {"cell": {"a": 5.322, "c": 7.963}, "sites": [["Y", "3c", 0.5, 0, 0], ["Pt", "6i", 0.1525, 0.305, 0], ["B", "3d", 0.5, 0, 0.5]], "relaxed_in": "r²SCAN", "starting_structure": "a calculated one from the Materials Project"}, "ground_state": {"method": "r²SCAN", "program": "dft", "energy_above_hull_meV_per_atom": 0, "magnetic_order": "none"}, "notes_on_the_results": {"notes": ["The supercell has 72 atoms and repeats every 9.2 Å, with the crystal's lattice held. The interstitial is neutral, since the crystal is a metal. PET-MAD was tried first, but didn't reach the saddle of a hop that might decide the barrier.", "As the potential relaxes it in this supercell, without DFT, the interstitial can rest in several forms. Form A is at (0.64, 0.32, 0.17), with 1 B at 2.08 Å, 2 Y at 2.57 Å and 4 Pt at 2.59 to 2.71 Å. Form B, which is 0.29 eV higher, is a pair of Pt atoms 2.52 Å apart, in place of one on a site of Pt.", "The barrier isn't corrected for the strain between the defect and its periodic copies, which is often worth 0.1 eV. The potential's correction, from a cell of 288 atoms (18.4 Å), wasn't applied, since the potential misses r²SCAN's energy for a form or saddle here by over 0.2 eV. With the larger cell's energies, the potential's own barrier would go from 0.50 to 0.34 eV. No elastic band was run there, and its forms and saddles were only relaxed again, so one of them may have turned into another.", "On the potential's interstitial and saddle, r²SCAN found forces of 0.12 eV/Å (rms). Relaxing them in r²SCAN moved atoms by up to 0.27 Å. That took 1 step for the interstitial and 3 steps for the saddle.", "Of 5 candidate hops, the potential has a finished band for 4. Those with no finished band include one from form B to form B, in which 2 atoms move, by 1.78 and 1.78 Å, whose roughly relaxed middle lies at 0.87 eV.", "The easiest path takes 0.37 eV, by a calculation that rests partly on structures which only the potential relaxed."]}, "run_times": {"this_property": ["The learned potential PET-MAD, relaxations and nudged elastic bands for an interstitial's hops, then single points of the smaller cell in PET-OMat (73 atoms, at least 7 paths, minima and saddles relaxed again with 289 atoms): 21 min on 16 vCPUs (AMD EPYC).", "The learned potential PET-OMat, relaxations and nudged elastic bands for an interstitial's hops, then single points of the smaller cell in PET-MAD (73 atoms, at least 4 paths, minima and saddles relaxed again with 289 atoms): 4.2 min on 16 vCPUs (Intel Xeon).", "The learned potential PET-OMat, finite-difference Hessian to precondition DFT's steps, 5 runs (73 atoms): 41 to 44 s each on 4 vCPUs (AMD EPYC), summing to 3.5 min.", "r²SCAN single point, 13 runs (73 atoms, 75 k-points): 2.6 to 5.9 min each on 16 vCPUs (Intel Xeon), summing to 58 min.", "Together these used 22 vCPU-hours."]}}